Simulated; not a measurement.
{"formula": "CaGdCuS3", "space_group": "Cmcm", "property": "effective masses", "method": {"name": "r²SCAN without spin–orbit coupling or phonons, as the bare bands' conductivity masses, averaged over each edge's carriers at 300 K", "program": "The DFT code and BoltzTraP2 26.3.1", "known_error": "We have no test on magnets, whose masses depend strongly on the functional."}, "notes": ["A carrier's mass is the harmonic mean over directions.", "The distance to the next band is the least at one k-point, among the states within 0.1 eV of the edge.", "Spin–orbit coupling on its heavy atoms can change the masses markedly.", "The moments are held in their order, which a real crystal may have lost at 300 K. Another order, even of nearly the same energy, can halve or double a heavy mass.", "Coordinates of k are in the reciprocal axes of the conventional cell.", "The remaining notes are on the crystal's structure and ground state.", "The gap in r²SCAN is typically 20 to 30% too narrow, by our tests.", "r²SCAN can choose the wrong magnetic order, or give one to a crystal that really has none."], "caution": "The crystal's structure or ground state is in some doubt; see the notes after the results.", "structure": {"cell": {"a": 3.865, "b": 12.571, "c": 10.37}, "sites": [["Ca", "4c", 0, 0.2461, 0.25], ["Gd", "4a", 0, 0, 0], ["Cu", "4c", 0, 0.5231, 0.25], ["S", "4c", 0, 0.9145, 0.25], ["S", "8f", 0, 0.3591, 0.5791]], "relaxed_in": "r²SCAN", "starting_structure": "a calculated one from the Alexandria database"}, "values": {"electron_mass_mₑ": 0.8, "electron_masses_by_direction_mₑ": {"along a": 0.37, "along b": 1.4, "along c": 2.9}, "electron_density_of_states_mass_mₑ": 1.2, "effective_density_of_conduction_states_at_300_K_per_cm3": 3.3e+19, "conduction_bottom_at": "zone-boundary point k = (0, 1, 0)", "distance_to_the_next_conduction_band_of_its_spin_eV": 0.44, "hole_mass_mₑ": 1.4, "hole_masses_by_direction_mₑ": {"along a": 1.0, "along c": 1.4, "along b": 2.7}, "hole_density_of_states_mass_mₑ": 1.8, "effective_density_of_valence_states_at_300_K_per_cm3": 6.2e+19, "valence_top_at": "Γ", "distance_to_the_next_valence_band_of_its_spin_eV": 0.0}, "ground_state": {"method": "r²SCAN", "program": "dft", "energy_above_hull_meV_per_atom": 8, "magnetic_order": "antiferromagnetic", "kind_of_order_is_decided_in_this_method": false}, "notes_on_the_results": {"notes": ["The remaining notes are on the crystal's structure and ground state.", "The magnetic order is undecided, since the lowest states are too close to rank with confidence.", "The gap depends on the order: in r²SCAN and on the same k-points, another state, with a net moment of 7.0 μB per formula unit, has a gap that is 0.23 eV narrower."]}, "run_times": {"this_property": ["r²SCAN single point with band energies, 6 runs (12 atoms, 180 k-points, spin-polarised): from 11 s (bands at 43 k-points) to 63 s (bands at 255 k-points) on 16 vCPUs, summing to 2.6 min.", "BoltzTraP2, band interpolation and Boltzmann transport (12 atoms, 10 bands, 504 irreducible k-points): 25 s on 4 vCPUs (AMD EPYC).", "Together these used 43 vCPU-minutes."]}}